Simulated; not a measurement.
{"material": "amorphous Ge₂₂Sb₁₃S₄₄Se₂₁", "nominal_atomic_percent": {"Ge": 22.0, "S": 44.0, "Sb": 13.0, "Se": 21.0}, "how_its_cells_were_made": "A learned potential (a NEP) cooled 6 melts of about 99 atoms (starting temperature 1200 K) at 0.7 K/ps, under 0.3 GPa, and another, PET-MAD, annealed them. VASP, in r²SCAN+rVV10 without spin, then relaxed each glass's atoms and volume at 0 K. The melts were cooled under a load, which was chosen to bring six trial glasses near their measured densities. So fast a quench leaves more disorder than a real glass has, and the composition may really crystallise or unmix.", "cell": "Number 6 of 6. One cell's values scatter about the glass's.", "atoms_in_the_cell": {"Ge": 22, "S": 44, "Sb": 14, "Se": 21}, "structure": {"method": "A learned potential's quench, last relaxed in r²SCAN+rVV10 by our DFT code.", "cubic_cell_side_angstrom": 14.487, "positions_angstrom": {"Ge": [[14.24, 14.25, 4.04], [12.28, 7.78, 13.08], [11.89, 10.0, 10.13], [8.13, 13.65, 2.08], [2.45, 6.38, 10.83], [8.14, 9.58, 4.03], [14.37, 12.06, 2.02], [4.78, 13.88, 0.4], [6.04, 5.8, 12.0], [12.79, 5.19, 0.81], [3.82, 5.2, 3.76], [14.42, 12.45, 10.03], [7.81, 12.93, 5.53], [13.63, 9.84, 0.25], [9.64, 7.45, 5.3], [4.89, 12.79, 9.72], [5.75, 4.52, 6.53], [11.33, 1.82, 12.62], [2.91, 2.53, 6.05], [12.38, 8.12, 7.33], [6.09, 10.25, 1.38], [13.66, 2.19, 5.75]], "S": [[10.1, 11.18, 10.8], [6.47, 0.19, 5.68], [7.02, 12.83, 10.4], [1.47, 13.07, 3.23], [12.64, 13.23, 2.84], [0.62, 14.0, 11.53], [4.0, 0.34, 9.55], [13.86, 10.56, 11.08], [6.92, 5.81, 7.91], [12.11, 10.25, 7.94], [9.07, 12.67, 7.32], [4.64, 9.26, 2.71], [7.46, 7.63, 4.84], [3.08, 12.61, 14.45], [3.34, 3.04, 3.93], [4.57, 2.91, 7.5], [10.12, 5.78, 3.99], [8.21, 9.79, 1.78], [14.2, 9.88, 2.4], [3.66, 11.8, 11.27], [6.4, 14.34, 13.4], [14.3, 11.92, 14.28], [11.47, 5.78, 13.57], [13.26, 8.24, 5.29], [14.44, 1.92, 3.64], [11.76, 3.17, 5.92], [1.41, 12.2, 8.4], [0.17, 4.07, 0.23], [10.26, 9.53, 4.63], [11.77, 3.78, 2.2], [14.46, 8.16, 13.51], [9.31, 13.08, 3.88], [7.73, 1.35, 2.22], [2.6, 8.58, 10.69], [7.05, 3.75, 4.91], [12.57, 13.47, 9.4], [4.42, 6.11, 5.7], [11.47, 9.54, 14.2], [12.53, 3.18, 11.35], [9.92, 2.69, 14.12], [6.67, 7.64, 10.87], [6.5, 3.88, 11.02], [7.18, 6.2, 13.89], [3.06, 5.84, 8.76]], "Sb": [[6.59, 2.04, 0.07], [12.48, 5.19, 4.16], [11.54, 13.05, 11.62], [0.8, 7.03, 6.21], [2.99, 13.94, 12.2], [7.6, 11.19, 8.65], [10.84, 1.02, 1.27], [0.29, 3.33, 12.42], [8.3, 1.88, 5.89], [7.75, 8.41, 12.97], [1.75, 0.15, 8.29], [8.29, 4.38, 9.36], [3.8, 8.22, 8.52], [3.92, 7.36, 1.2]], "Se": [[13.18, 6.97, 2.18], [6.54, 10.98, 5.08], [2.18, 9.15, 6.73], [5.1, 11.52, 7.77], [11.5, 7.76, 10.82], [0.87, 3.39, 6.98], [13.54, 14.34, 6.31], [12.78, 0.62, 14.05], [3.75, 5.46, 12.62], [2.1, 6.57, 2.9], [13.96, 6.81, 8.44], [5.66, 9.92, 13.59], [9.64, 13.25, 0.37], [5.88, 12.64, 2.22], [9.91, 0.51, 11.25], [10.25, 7.07, 7.55], [0.25, 5.66, 11.29], [7.79, 2.03, 8.43], [4.2, 1.56, 1.03], [2.86, 0.16, 5.96], [5.45, 5.42, 2.07]]}}, "density": {"method": "The volume that VASP's r²SCAN+rVV10 gave after the learned potential's quench.", "known_error": "It was about 4% under the measured density in 32 chalcogenide glasses and films.", "g_per_cm3": 3.48}, "thermal_conductivity": {"method": "Calculated by the harmonic theory of Allen and Feldman, in r²SCAN+rVV10 without spin, by our plane-wave PAW DFT code. That relaxed the cell's atoms again at its volume, to 0.003 eV/Å, and found its force constants by perturbation theory, at 300 eV and Γ. They were interpolated to 4×4×4 wavevectors, with the long-ranged forces of the Born charges. A mode's diffusivity sums its couplings to the others by the heat flux, and we gave that sum's delta function a Gaussian's standard deviation of 0.51 meV, which is four spacings of the lower half of the modes. The modes have Bose–Einstein statistics, and the structure is frozen at every temperature. Anharmonicity, the long free paths of sound waves, any electrons' heat and a film's interfaces are left out.", "known_error": "It usually reads low, and it failed its check on changes. For about 35 chalcogenide glasses and films at room temperature, it gave a median of about 0.75 of the measured value, and 0.6 to 1.15 for eight in ten. Most bulk selenides read about 0.7, as did Ge₂Sb₂Te₅, the best-measured film, while one laboratory's films and two Te-rich glasses mostly read high. It followed the changes among bulk Ge–Ga–Se glasses, but among like tellurides it did worse than assuming none. Other temperatures are unchecked, and many such glasses soften or crystallise below 600 K.", "at_300_k_w_per_m_k": 0.151, "along_x_y_and_z_at_300_k_w_per_m_k": [0.123, 0.17, 0.16], "by_temperature_w_per_m_k": {"100 K": 0.129, "150 K": 0.14, "200 K": 0.146, "250 K": 0.149, "300 K": 0.151, "400 K": 0.153, "500 K": 0.154, "600 K": 0.155}}, "dielectric_response": {"method": "Perturbation theory in r²SCAN+rVV10 by our DFT code, on one shifted k-point, with the ions' part from the harmonic modes at Γ. One soft mode can dominate that part in a cell.", "known_error": "These weren't checked against measurements, and defect levels in a quenched cell's gap can inflate them. In 99 chalcogenide cells the electronic constant was a median 6% above that of a method in VASP, and the static one 9%.", "electronic_dielectric_constant": 5.33, "static_dielectric_constant": 9.02, "mean_born_charges_e": {"Ge": 2.54, "S": -1.47, "Sb": 2.5, "Se": -1.25}}, "run_times": ["r²SCAN+rVV10 relaxation, perturbation theory with a field and Allen–Feldman sums in our DFT code (101 atoms): 842 s on 16 vCPUs (AMD EPYC)."]}